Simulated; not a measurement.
{"formula": "LaAc(BO3)2", "space_group": "C2/c", "property": "refractive index and optical absorption", "method": {"name": "r²SCAN by independent particles, moved to HSE06's gap, without excitons, local fields, phonons or spin–orbit coupling", "program": "dft", "known_error": "In our tests on 54 crystals with direct gaps over 1.2 eV, it missed the refractive index measured below the gap by 3% on average, while Abbe numbers were about a quarter too high, and absorption near the edge was often only half the measured."}, "notes": ["r²SCAN misplaces the f levels of La, so the transitions from or to them are unreliable.", "The onsets share the error of HSE06's gap. In our tests on 19 crystals other than halides to which it gave over 6 eV, HSE06 missed the measured gap, mostly an edge of absorption, by 0.65 eV on average, and was usually too narrow.", "Coordinates of k are in the reciprocal axes of the conventional cell.", "The remaining notes are on the crystal's structure and ground state.", "The gap in r²SCAN is typically 20 to 30% too narrow, by our tests."], "structure": {"cell": {"a": 8.592, "b": 9.926, "c": 6.813, "beta": 110.66}, "sites": [["La", "4e", 0, 0.0992, 0.25], ["Ac", "4e", 0, 0.6516, 0.25], ["B", "8f", 0.2431, 0.3862, 0.2138], ["O", "8f", 0.1026, 0.1189, 0.6294], ["O", "8f", 0.1572, 0.269, 0.1445], ["O", "8f", 0.1879, 0.4941, 0.6114]], "relaxed_in": "r²SCAN", "starting_structure": "a calculated one from the Alexandria database"}, "values": {"refractive_index_at_long_wavelengths": 1.79, "electronic_permittivity": 3.2, "refractive_index_at_589_nm": 1.81, "refractive_index_at_589_nm_by_polarisation": {"at 33° from c": 1.76, "at 54° from a": 1.83, "along b": 1.83}, "birefringence_at_long_wavelengths": 0.068, "birefringence_at_589_nm": 0.071, "abbe_number": 59, "onset_of_direct_absorption_at_1_per_μm_eV": 6.7, "onset_above_band_gap_eV": 0.47, "onset_of_direct_absorption_at_10_per_μm_eV": 7.2, "direct_absorption_at_589_nm_per_μm": 0, "efficiency_of_an_ideal_solar_cell_0.5_μm_thick_by_direct_absorption_percent": 0.0}, "ground_state": {"method": "r²SCAN", "program": "dft", "energy_above_hull_meV_per_atom": 31, "magnetic_order": "none"}, "notes_on_the_results": {"notes": ["Every transition is moved up by 1.17 eV, which makes the least direct gap 6.53 eV, as in HSE06. The band gap in HSE06 is 6.23 eV, and without phonons nothing is absorbed between the two.", "The transition across r²SCAN's least direct gap, at a point near k = (0.15, 1, −0.21), is forbidden or nearly so: its Kane energy 2|p|²/m is under 0.01 eV. The first transition at that point whose mean Kane energy is 1 eV or more lies 1.98 eV higher.", "Some polarisation reaches 1 per μm at 6.68 eV, and at 6.86 eV all of them do, a spread of 0.18 eV. The first polarisation lies at 41° from c and the last at 28° from a, 82° apart.", "Up to 14 eV, the mean ε₂, smoothed by 0.1 eV, has a peak of 4.6 at 10.6 eV."]}, "run_times": {"this_property": ["HSE06 single point with band energies (20 atoms, 3×3×3 k-mesh, bands at 6 k-points): 33 s on 16 vCPUs (Intel Xeon).", "r²SCAN single point with independent-particle optics, 2 runs (20 atoms, 84 k-points): 57 s (1 k-point for the optics, 86 empty bands) and 21 min (107 empty bands, k·p interpolation between the k-points) on 4 vCPUs (Intel Xeon).", "Together these used 97 vCPU-minutes."]}}